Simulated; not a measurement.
{"formula": "Bi2Ga4O9", "space_group": "Pbam", "property": "core-level shift in X-ray photoemission", "of": {"line": "O 1s", "reference": "IrO₂, in space group 136"}, "method": {"name": "r²SCAN without spin–orbit coupling, with a core electron taken out of one atom in a supercell of 60 atoms, and the valence electrons relaxed (ΔSCF). Our own script subtracts the reference crystal's result", "program": "VASP 6.6.1, with our DFT code and pydefect 0.10.1 for a charged supercell's images", "known_error": "In our tests on 16 lines of oxides with a gap, 11 shifts were 0.4 to 1.5 eV above the measured ones, by 1.1 on average, and the others, which were Ti's and those of the narrow-gap Bi₂O₂Se, were up to 0.8 below them."}, "notes": ["The hole leaves the supercell charged. The screening part includes a correction of +0.52 eV for its periodic images, with the electrons' permittivity of 4.2 to 4.4 that our DFT code gives in r²SCAN.", "Counted from the valence band's top, as the known error's measurements of such crystals are too, a shift tells as much of that top as of the atom's charge. Counted from the Fermi level, as most spectra are, the line would lie higher by up to that top's real distance from the conduction band. The top is r²SCAN's, whose error differs between kinds of state, so a small shift between two crystals with unlike tops may be the functional's.", "The sites of O are numbered as the structure lists them, and a value without a site is the mean over its atoms.", "A positive shift is a higher binding energy than the reference's. The initial-state part is from the level's depth in the ground state, and the screening part is positive where the hole is screened less well than in the reference. Satellites, vibrations and surfaces are left out.", "The level's depth is from the crystal's own cell, and the screening part from two runs of the supercell with the same settings, with the hole and without. There the hole's atom is a species of its own, and the others may have softer PAW files.", "The reference was calculated at its measured structure.", "The remaining notes are on the crystal's structure and ground state.", "With spin–orbit coupling a gap in r²SCAN is usually too narrow, so it needn't be nearer the real one than the gap without."], "caution": "The crystal's structure or ground state is in some doubt; see the notes after the results.", "structure": {"cell": {"a": 7.965, "b": 8.309, "c": 5.906}, "sites": [["Bi", "4g", 0.1748, 0.3297, 0], ["Ga", "4e", 0, 0, 0.2582], ["Ga", "4h", 0.1493, 0.6632, 0.5], ["O", "2d", 0, 0.5, 0.5], ["O", "4g", 0.1473, 0.0685, 0], ["O", "4h", 0.1321, 0.0927, 0.5], ["O", "8i", 0.1301, 0.7929, 0.2433]], "relaxed_in": "r²SCAN", "starting_structure": "a measured one from the Crystallography Open Database"}, "values": {"binding_energy_from_the_valence_band_top_eV": 528.22, "binding_energy_shift_eV": -1.78, "initial_state_part_eV": -3.3, "screening_part_eV": 1.52, "binding_energy_from_the_valence_band_top_by_site_eV": {"O1": 527.83, "O2": 528.12, "O3": 528.18, "O4": 528.38}, "binding_energy_shift_by_site_eV": {"O1": -2.17, "O2": -1.88, "O3": -1.82, "O4": -1.62}, "initial_state_part_by_site_eV": {"O1": -3.8, "O2": -3.21, "O3": -3.6, "O4": -3.08}, "screening_part_by_site_eV": {"O1": 1.63, "O2": 1.33, "O3": 1.78, "O4": 1.46}, "counted_from": "the valence band's top", "reference_counted_from": "the Fermi level"}, "ground_state": {"method": "r²SCAN", "program": "our DFT code", "energy_above_hull_meV_per_atom": 0, "magnetic_order": "none"}, "notes_on_the_results": {"notes": ["The remaining notes are on the crystal's structure and ground state.", "The ground state's band edges weren't searched for again with spin–orbit coupling, so its gap with that may be too wide.", "Without spin–orbit coupling, a wide gap in r²SCAN of an oxide of Bi is typically within about 10% of the measured edge of absorption."]}, "run_times": {"this_property": ["Our DFT code, r²SCAN DFPT permittivity and Born charges with their ground state (30 atoms, 24 k-points, 96-point k-mesh for the field's response in a reduced basis): 3.2 min on 16 vCPUs (AMD EPYC).", "pydefect, image-charge correction: 2 s on 4 vCPUs (Intel Xeon).", "Its runs, timed or not, include those on its reference."]}}